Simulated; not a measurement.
{"formula": "Na2Pb3Br8", "space_group": "C2/m", "property": "effective masses", "method": {"name": "r²SCAN+rVV10 without spin–orbit coupling or phonons, as the bare bands' conductivity masses, averaged over each edge's carriers at 300 K", "program": "The DFT code and BoltzTraP2 26.3.1"}, "notes": ["A carrier's mass is the harmonic mean over directions.", "The distance to the next band is the least at one k-point, among the states within 0.1 eV of the edge.", "Spin–orbit coupling on its heavy atoms can change the masses markedly.", "Coordinates of k are in the reciprocal axes of the conventional cell.", "The remaining notes are on the crystal's structure and ground state.", "Without spin–orbit coupling, the gap in r²SCAN+rVV10 of a halide of Tl or Pb is typically about 10% too narrow.", "With spin–orbit coupling a gap in r²SCAN+rVV10 is usually too narrow, so it needn't be nearer the real one than the gap without."], "caution": "Some of these results are doubtful; see the notes after them.", "structure": {"cell": {"a": 13.55, "b": 8.687, "c": 7.422, "beta": 91.28}, "sites": [["Na", "4i", 0.2793, 0, 0.989], ["Pb", "2a", 0, 0, 0], ["Pb", "4h", 0, 0.2531, 0.5], ["Br", "4i", 0.1347, 0, 0.3278], ["Br", "4i", 0.3784, 0, 0.6498], ["Br", "8j", 0.1342, 0.2347, 0.8334]], "relaxed_in": "r²SCAN+rVV10", "starting_structure": "a calculated one from the Alexandria database"}, "values": {"electron_mass_mₑ": 0.53, "electron_masses_by_direction_mₑ": {"along b": 0.36, "at 3° from c": 0.44, "at 3° from the normal to the bc plane": 1.7}, "electron_density_of_states_mass_mₑ": 0.61, "effective_density_of_conduction_states_at_300_K_per_cm3": 1.2e+19, "conduction_bottom_at": "zone-boundary point k = (1, 0, 0)", "distance_to_the_next_conduction_band_eV": 0.47, "hole_mass_mₑ": 3.0, "hole_masses_by_direction_mₑ": {"at 20° from a": 1.6, "at 20° from the normal to the ab plane": 4.5, "along b": 6.5}, "hole_density_of_states_mass_mₑ": 3.6, "effective_density_of_valence_states_at_300_K_per_cm3": 1.7e+20, "valence_top_at": "zone-boundary point k = (1, 0, 0)", "distance_to_the_next_valence_band_eV": 0.12}, "ground_state": {"method": "r²SCAN+rVV10", "program": "dft", "energy_above_hull_meV_per_atom": 49, "magnetic_order": "none"}, "notes_on_the_results": {"notes": ["The remaining notes are on the crystal's structure and ground state.", "The crystal's relaxation moved far from the starting structure."], "on_the_method": {"known_error": "We have no test on bands as narrow as its holes', whose masses depend strongly on the functional, and whose real carriers often hop as small polarons."}}, "run_times": {"this_property": ["r²SCAN+rVV10 single point with band energies, 6 runs (13 atoms, 24 k-points): from 10 s (bands at 99 k-points) to 42 s (bands at 320 k-points) on 16 vCPUs (Intel Xeon), summing to 2.3 min.", "BoltzTraP2, band interpolation and Boltzmann transport (13 atoms, 4 bands, 630 irreducible k-points): 13 s on 4 vCPUs (Intel Xeon).", "Together these used 37 vCPU-minutes."]}}